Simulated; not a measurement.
{"formula": "Y2Hf2O5Se2", "space_group": "I4/mmm", "property": "point defect", "of": {"defect": "O on Se's site"}, "method": {"name": "HSE06 supercell at one k-point, with the atoms held where r²SCAN left them after a search in PBEsol, and corrected for its size", "program": "VASP 6.6.1, with our DFT code for the band gap and the permittivities, and pydefect 0.10.1 for the correction"}, "notes": ["Charges from +2 to −2 were calculated, in a supercell of 99 atoms whose images lie 11.8 Å apart. There, at one mean-value k-point, away from Γ, VASP relaxed 17 defect structures with PBEsol, and then, with r²SCAN, the best at each charge that the defect held. A relaxation stops, often at its first step in the second functional, once it is predicted to gain under 4 meV more in the first or 8 meV in the second, and that gain is counted. One that runs out of steps may have up to 50 meV left. The size correction (after Kumagai and Oba) uses a static permittivity of 13.2 to 16.7 by axis.", "An electron that might trap itself beside it wasn't sought. Only the nearest neighbours are listed, so longer bonds may be left out.", "The remaining notes are on the crystal's structure and ground state.", "The gap in r²SCAN is typically 20 to 30% too narrow, by our tests.", "With spin–orbit coupling a gap in r²SCAN is usually too narrow, so it needn't be nearer the real one than the gap without."], "caution": "Some of these results are doubtful; see the notes after them.", "structure": {"cell": {"a": 3.944, "c": 24.362}, "sites": [["Y", "4e", 0, 0, 0.3343], ["Hf", "4e", 0, 0, 0.0796], ["O", "2a", 0, 0, 0], ["O", "8g", 0, 0.5, 0.1031], ["Se", "4e", 0, 0, 0.2065]], "relaxed_in": "r²SCAN", "starting_structure": "a calculated one, made by putting other elements into a structure from the Materials Project or the Crystallography Open Database and relaxing it with the learned potential PET-OMat"}, "values": {"host_band_gap_eV": 3.1, "stable_charges": [0], "transition_levels": []}, "ground_state": {"method": "r²SCAN", "program": "our DFT code", "energy_above_hull_meV_per_atom": 35, "magnetic_order": "none"}, "notes_on_the_results": {"notes": ["VASP then ran HSE06 on one of the defect's structures and on the perfect cell, with the atoms held. Those are the states that were stable in r²SCAN or might become so, and the hybrid hasn't tested any other charge. The valence-band top is the perfect cell's highest level, moved by r²SCAN's step from its k-point to the true top, and the gap of 3.1 eV is HSE06's by our DFT code. These values leave out spin–orbit coupling, which narrows the ground state's gap by 0.14 eV.", "The defect is neutral at every Fermi level, with no level found in the gap. No positive state was found to be stable in the gap. No negative state was found to be stable in the gap.", "Counting from the valence-band top, the study from r²SCAN's energies, in the same gap, has no level in the gap.", "At a charge of 0, it has 1 Hf at 2.27 Å, 3 Y at 2.28 to 3.16 Å and 4 O at 2.53 to 2.91 Å, where Se had 5 Y at 2.96 to 3.12 Å, 1 Hf at 3.09 Å, 4 O at 3.20 Å and 4 Se at 3.50 Å (of which 2 Y are now 3.16 to 4.10 Å away and 4 Se are now 3.76 to 4.16 Å away), and lies 0.9 Å off the site.", "HSE06 often makes so wide a gap too narrow, by a few tenths of an eV or, in the widest, by over 2 eV, so levels may lie further from one edge or both than is given, and one just inside the true gap may be missed."], "on_the_method": {"known_error": "This sort of defect wasn't checked systematically, but donors' levels deeper than 0.1 eV were 0.3 eV from measured ones on average, and anion vacancies' 0.5 eV."}}, "run_times": {"this_property": ["Our DFT code, HSE06 single point (11 atoms, 49 k-points): 27 s on 16 vCPUs (AMD EPYC).", "Our DFT code, r²SCAN single point with band energies (11 atoms, 144 k-points, bands at 4 k-points): 10 s on 4 vCPUs (AMD EPYC).", "Our DFT code, r²SCAN DFPT Γ-point phonons, permittivity and Born charges with their ground state (11 atoms, 100 k-points, further k-points of its own for the field's response): 35 s on 16 vCPUs (AMD EPYC).", "pydefect, finite-size charge corrections, 17 runs: 2 to 8 s each on 4 vCPUs, summing to 47 s.", "Its runs, timed or not, include those on the perfect crystal, and the semilocal search for the defect's structures."]}}